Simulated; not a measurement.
{"formula": "Y3Ga2Sn2", "space_group": "Immm", "property": "plasma frequency and Fermi velocity", "method": {"name": "r²SCAN", "program": "The DFT code and BoltzTraP2 26.3.1", "known_error": "In our tests on 28 metals, its plasma frequencies missed the measured ones by 13% in the median and were mostly too high, most of all in the magnets Fe and FeSn, at 1.7 and 2.6 times the measured."}, "notes": ["BoltzTraP2 interpolated the bands from 214 irreducible k-points. The sums over the Fermi surface are at 300 K, without spin–orbit coupling. The plasma frequency is Drude's, unscreened. All electrons are taken to have one mean free path λ, which isn't calculated. Correlations that make electrons heavier are left out."], "structure": {"cell": {"a": 4.223, "b": 4.383, "c": 18.776}, "sites": [["Y", "2a", 0, 0, 0], ["Y", "4j", 0.5, 0, 0.1827], ["Ga", "4i", 0, 0, 0.4366], ["Sn", "4j", 0.5, 0, 0.35]], "relaxed_in": "r²SCAN", "starting_structure": "a calculated one from the Alexandria database"}, "values": {"plasma_frequency_eV": 3.24, "rms_fermi_velocity_1e5_m_per_s": 4.19, "resistivity_times_mean_free_path_1e-16_ohm_m2": 20.5, "lowest_plasma_frequency_eV": 2.62, "highest_plasma_frequency_eV": 3.96, "resistivity_times_mean_free_path_along_best_axis_1e-16_ohm_m2": 13.9, "resistivity_times_mean_free_path_along_worst_axis_1e-16_ohm_m2": 31.1}, "ground_state": {"method": "r²SCAN", "program": "dft", "energy_above_hull_meV_per_atom": 55, "magnetic_order": "none"}, "notes_on_the_results": {"notes": ["The plasma frequency is 3.96 eV along a, 3.00 along c and 2.62 along b, with a root mean square of 3.24. On their own k-mesh, these sums have 0.57 states per eV and atom at the Fermi level.", "The resistivity times λ is 13.9 × 10⁻¹⁶ Ω m² along a, 23.8 along c and 31.1 along b, with a harmonic mean of 20.5."]}, "run_times": {"this_property": ["r²SCAN single point with band energies (7 atoms, 243 k-points, bands at 82 k-points): 22 s on 4 vCPUs (AMD EPYC).", "r²SCAN single point with band energies, 2 runs (7 atoms, 243 k-points): 9 s (bands at 214 k-points) and 9 s (bands at 320 k-points) on 16 vCPUs.", "BoltzTraP2, band interpolation and Boltzmann transport, 2 runs (7 atoms, 4 bands): 3 s (82 irreducible k-points) and 3 s (214 irreducible k-points) on 4 vCPUs (AMD EPYC).", "Together these used 6.7 vCPU-minutes."]}}